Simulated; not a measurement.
{"formula": "Ti6OS2", "space_group": "C2/m", "property": "Bader charges", "method": {"name": "r²SCAN, with Bader's analysis of the density", "program": "our DFT code", "known_error": "In our tests on over 100 crystals, our DFT code's and VASP's mean charges of an element differed by 0.01 e in the median, and by about 0.3 e at most, in perchlorates, where our DFT code's match a calculation with all the electrons."}, "notes": ["Sites are numbered by element in the order of the structure's list, and are given only where an element's atoms differ by 0.05 e or more.", "A Bader charge is not an oxidation state: in a salt it's usually smaller, and in an alloy it also counts how the atoms share the space.", "Our own script averages the atoms' charges, and gives any maximum of the density on a bond between two like atoms of a non-metal or metalloid to those atoms.", "Electrons between the atoms, as in an electride, count as an atom's unless the density has a maximum there."], "structure": {"cell": {"a": 10.08, "b": 3.226, "c": 7.5, "beta": 91.87}, "sites": [["Ti", "4i", 0.0541, 0, 0.7356], ["Ti", "4i", 0.3553, 0, 0.5646], ["Ti", "4i", 0.3609, 0, 0.9476], ["O", "2a", 0, 0, 0], ["S", "4i", 0.259, 0, 0.2489]], "relaxed_in": "r²SCAN", "starting_structure": "a calculated one from the Alexandria database"}, "values": {"mean_charges_e": {"Ti": 0.86, "O": -1.49, "S": -1.84}, "charges_of_unlike_sites_e": {"Ti1": 0.93, "Ti2": 0.58, "Ti3": 1.08}, "mean_basin_volumes_Å3": {"Ti": 12.4, "O": 10.2, "S": 18.7}}, "ground_state": {"method": "r²SCAN", "program": "our DFT code", "energy_above_hull_meV_per_atom": 63, "magnetic_order": "none"}, "run_times": {"this_property": ["Our DFT code, r²SCAN single point with Bader charges (9 atoms, 750 k-points): 14 s on 16 vCPUs (Intel Xeon)."]}}